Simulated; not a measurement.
{"formula": "Ca2ThSi8O20", "space_group": "I422", "property": "point defect", "of": {"defect": "O vacancy", "site": ["O", "16k", 0.0485, 0.2463, 0.3733]}, "method": {"name": "r²SCAN supercell at one k-point, searched from several starting structures in PBEsol, corrected for its size, and set against HSE06's band edges", "program": "VASP 6.6.1, with our DFT code for the band edges and the permittivity, and pydefect 0.10.1 for the correction", "known_error": "Seven anion vacancies' levels were 0.6 eV from measured ones on average; formation energies were 0.5 eV off for Schottky and Frenkel pairs, nearly all in halides, and a like calculation of neutral oxygen vacancies was 0.8 eV off."}, "notes": ["The remaining notes are on the crystal's structure and ground state.", "The gap in r²SCAN is typically 20 to 30% too narrow, by our tests."], "caution": "Some of these results are doubtful; see the notes after them.", "structure": {"cell": {"a": 7.478, "c": 15.041}, "sites": [["Ca", "4c", 0, 0.5, 0], ["Th", "2a", 0, 0, 0], ["Si", "16k", 0.1674, 0.2479, 0.6474], ["O", "8j", 0.2037, 0.7037, 0.25], ["O", "16k", 0.0485, 0.2463, 0.3733], ["O", "16k", 0.106, 0.2569, 0.9193]], "relaxed_in": "r²SCAN", "starting_structure": "a measured one from the Crystallography Open Database"}, "values": {"host_band_gap_eV": 6.79, "stable_charges": [2, 0], "further_charges_may_be_stable": true, "transition_levels": [{"charges": "+2/0", "above_valence_band_eV": 3.13, "below_conduction_band_eV": 3.66}], "formation_energy_with_fermi_level_at_valence_band_top_eV": {"+2": -4.99, "+1": -1.25, "0": 1.26}, "formation_energy_with_fermi_level_in_mid_gap_eV": 1.26, "growth_for_these_energies": {"favours_the_defect": "most", "chemical_potentials_from_elements_at_0_K_eV": {"O": -4.54}, "in_equilibrium_with": ["elemental Si", "solid CaSiO₃ from the Materials Project", "solid ThSiO₄ from the Materials Project"]}, "opposite_growth": {"chemical_potentials_from_elements_at_0_K_eV": {"O": -1.1}, "in_equilibrium_with": ["O₂ gas at 1000 K and 1 bar"], "adds_to_formation_energy_eV": 3.44}}, "ground_state": {"method": "r²SCAN", "program": "our DFT code", "energy_above_hull_meV_per_atom": 0, "magnetic_order": "none"}, "notes_on_the_results": {"notes": ["Charges from +2 to 0 were calculated, in a supercell of 124 atoms whose images lie 10.6 Å apart. There, at one mean-value k-point, away from Γ, VASP relaxed about 17 defect structures with PBEsol, and then, with r²SCAN, the best at each charge that the defect held. A relaxation stops, often at its first step in the second functional, once it is predicted to gain under 4 meV more in the first or 8 meV in the second, and that gain is counted. One that runs out of steps may have up to 50 meV left. The size correction (after Kumagai and Oba) uses a static permittivity of 6.1 to 7.1 by axis. Of three sites it is on the one that is lowest at a charge of +2, by 0.56 and 1.78 eV in PBEsol. Its other charges were started only there, and on another site its levels may differ.", "Aligned by the mean electrostatic potential, HSE06's valence-band top lies 0.83 eV below r²SCAN's, and its conduction-band bottom 0.35 eV above r²SCAN's, whose gap is 5.60 eV with the supercell's settings. These values leave out spin–orbit coupling, which hardly changes the ground state's gap. Unless it is said below, a deep level stays put while those edges move, so its depth changes by that edge's shift.", "The level (+2/0) takes more than one electron at once (negative U), and there the charge +1 lies 0.61 eV higher.", "At a charge of +2, one O atom nearby moves 2.3 Å, to lie between two empty sites, and then has 2 Si at 1.67 Å and 1 Ca at 2.50 Å, while one other O atom moves 2.3 Å. At a charge of 0, its 2 nearest Si (at first 1.64 Å away) move about 0.3 Å inwards.", "No run was made at a negative charge, since the search stops where PBEsol shows no level of the defect's own for more electrons, so such a state isn't ruled out.", "Where this defect's charge is +2, an atom has left its site, or a carrier lies some way off, so the defect has no clear centre. The size correction's point charge is then put at whichever of several places, among the defect's parts, makes the correction largest. One point charge describes so extended a defect only roughly, so that energy and its levels are less sure.", "O₂ is taken as no richer than at 1000 K and 1 bar, and all else is at 0 K. With the Fermi level less than 2.50 eV above the valence-band top its energy is below zero, so it would form until it had pushed the Fermi level back.", "Only the nearest neighbours are listed, so longer bonds may be left out. HSE06 often makes so wide a gap too narrow, by a few tenths of an eV or, in the widest, by over 2 eV, so levels may lie further from one edge or both than is given, and one just inside the true gap may be missed. The edges' error also passes into the formation energies of charged states, and of those with a shallow or localised carrier.", "At +2 the search also started with the cation that has lost its O bonded to another anion nearby. The sites were compared without such starts, which only the reported one had. Where that left a charge with several likely forms, r²SCAN relaxed each, and chose among them. A lower form that none of the starts leads to isn't ruled out."]}, "run_times": {"this_property": ["Our DFT code, r²SCAN single point (31 atoms, 3×3×3 k-mesh): 19 s on 4 vCPUs (AMD EPYC).", "Our DFT code, HSE06 single point (31 atoms, 16 k-points): 49 s on 16 vCPUs (AMD EPYC).", "Our DFT code, r²SCAN single point with band energies (31 atoms, 75 k-points, bands at 4 k-points): 32 s on 4 vCPUs (AMD EPYC).", "Our DFT code, r²SCAN DFPT Γ-point phonons, permittivity and Born charges with their ground state (31 atoms, 3×3×3 k-mesh, further k-points of its own for the field's response): 73 s on 16 vCPUs (AMD EPYC).", "pydefect, finite-size charge corrections, 15 runs: 2 to 5 s each on 4 vCPUs, summing to 41 s.", "Its runs, timed or not, include those on the perfect crystal, and any on an element, but not those behind its hull of competing phases."]}}